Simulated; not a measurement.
{"formula": "Cu3Ag", "space_group": "Pm-3m", "property": "surface energy and work function", "of": {"face": "(1 1 1)", "termination": "Cu3Ag, with Cu3Ag at 2.15 Å beneath it as cut"}, "method": {"name": "r²SCAN on a slab", "program": "dft", "known_error": "In our r²SCAN tests, work functions were 0.2 eV too low on average and up to 0.7 (37 faces of 16 crystals), and five elements' mean surface energies within 21% of measurement; compounds' are untested."}, "notes": ["The surface stress is rough: in our test on one face of a metal, it went from 0.8 to 1.9 N/m with the mesh and the thickness.", "The cut breaks 24.9 Cu–Ag (2.64 Å) and 24.9 Cu–Cu (2.64 Å) bonds per nm², for the two new faces together.", "The slab is bare and stoichiometric. A learned potential (PET-OMat) chose its cut and starting positions, from which r²SCAN relaxed it. A reconstruction may have been missed, and no other thickness was tried."], "caution": "The crystal's structure or ground state is in some doubt; see the notes after the results.", "values": {"surface_energy_J_per_m2": 1.29, "work_function_eV": 4.67, "tensile_surface_stress_averaged_over_directions_N_per_m": 1.3, "outer_atoms_move_out_from_slab_middle_A": {"Cu": -0.1, "Ag": 0.09}}, "structure": {"cell": {"a": 3.727}, "sites": [["Cu", "3c", 0, 0.5, 0.5], ["Ag", "1a", 0, 0, 0]], "relaxed_in": "r²SCAN", "starting_structure": "an ordered model of a disordered alloy, made by putting other elements into a structure from the Materials Project or the Crystallography Open Database and relaxing it with the learned potential PET-OMat", "slab": {"atoms": 28, "thickness_A": 15.1, "surface_cell": {"a": 5.27, "b": 5.27, "gamma": 60.0}}}, "ground_state": {"method": "r²SCAN", "program": "dft", "energy_above_hull_meV_per_atom": 101, "magnetic_order": "none"}, "notes_on_the_results": {"notes": ["The remaining notes are on the crystal's structure and ground state.", "Another structure of this formula, one from OQMD in space group P4/nmm, lies 43 meV per atom below the crystal."]}, "run_times": {"this_property": ["The learned potential PET-OMat, first guess at the structure, which DFT may not use (4 atoms): 8 s on 4 vCPUs (Intel Xeon).", "The learned potential PET-OMat, screening and relaxations of candidate slabs, 3 runs (at most 112 atoms): from 19 s (1 face) to 69 s (8 faces) on 16 vCPUs (AMD EPYC), summing to 2.1 min.", "r²SCAN relaxation in a fixed cell, 4 runs (cell with vacuum): from 14 s (16 atoms, 100 k-points, 5 steps) to 51 s (48 atoms, 35 k-points, 4 steps) on 16 vCPUs (AMD EPYC), summing to 1.9 min.", "r²SCAN single point, 3 runs (cell with vacuum): from 15 s (28 atoms, 121 k-points) to 90 s (48 atoms, 88 k-points) on 16 vCPUs (AMD EPYC), summing to 2.4 min.", "r²SCAN single point, 5 runs: from 12 s (4 atoms, 4,050 k-points) to 59 s (8 atoms, 2,200 k-points) on 4 vCPUs (AMD EPYC), summing to 2.9 min.", "Together these used 1.9 vCPU-hours.", "These runs were for 4 cuts of its faces together."]}}